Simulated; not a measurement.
{"formula": "Mg2NiO4", "space_group": "Imma", "property": "spin–orbit splittings at the band edges", "method": {"name": "r²SCAN with spin–orbit coupling", "program": "dft", "known_error": "In our tests on 11 semiconductors with no atom heavier than tellurium, r²SCAN's split-off energies were typically 5% under the measured ones (in Carrier and Wei, arXiv:cond-mat/0403409), while its gaps are usually too narrow, and its spin splittings have had only one test against measurement (Sakano et al., arXiv:1205.3005)."}, "notes": ["The bands, and so the gap, were made self-consistent with spin–orbit coupling, with no atom moved.", "The crystal has an inversion, which with time reversal keeps every level twofold, so no band's spins are split.", "Coordinates of k are in the reciprocal axes of the conventional cell.", "The remaining notes are on the crystal's structure and ground state.", "In a compound of low-spin Fe, Co or Ni without moments, the gap in r²SCAN+U can be too wide as well as too narrow."], "values": {"r²SCAN_gap_without_the_coupling_eV": 0.58, "r²SCAN_gap_with_the_coupling_eV": 0.58, "valence_top_at": "Γ", "conduction_bottom_at": "near k = (0.42, 0.52, 0)", "valence_spin_splitting_meV": 0, "valence_spin_splitting_coefficient_α_eV_Å": 0, "conduction_spin_splitting_meV": 0, "conduction_spin_splitting_coefficient_α_eV_Å": 0}, "structure": {"cell": {"a": 5.778, "b": 5.807, "c": 8.365}, "sites": [["Mg", "4a", 0, 0, 0], ["Mg", "4e", 0, 0.25, 0.6068], ["Ni", "4c", 0.25, 0.25, 0.25], ["O", "8h", 0, 0.0339, 0.2494], ["O", "8i", 0.2348, 0.25, 0.0271]], "relaxed_in": "r²SCAN+U (U = 2.4 eV on Ni)", "starting_structure": "a guess, made by putting other elements into another crystal's structure, and relaxing or resizing it with learned potentials"}, "ground_state": {"method": "r²SCAN+U", "program": "dft", "energy_above_hull_meV_per_atom": 87, "magnetic_order": "none"}, "notes_on_the_results": {"notes": ["Without the coupling, neither edge is a threefold level that lies clear of the other bands, so no split-off energy is given."]}, "run_times": {"this_property": ["r²SCAN single point, 2 runs (14 atoms): 4 s (72 k-points) and 10 s (300 k-points) on 4 vCPUs (AMD EPYC).", "r²SCAN single point with band energies (14 atoms, 180 k-points, bands at 154 k-points): 7 s on 16 vCPUs (AMD EPYC).", "r²SCAN single point with band energies, 2 runs (14 atoms, 180 k-points): 10 s (bands at 33 k-points) and 10 s (bands at 23 k-points) on 4 vCPUs (AMD EPYC).", "r²SCAN+SOC single point with band energies (14 atoms, 5×5×5 k-mesh, with a search for the band edges): 96 s on 16 vCPUs (AMD EPYC).", "Together these used 30 vCPU-minutes."]}}